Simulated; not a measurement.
{"series": "addition to dangling bonds, as the cover of the other sites changes (reaction: GeH₂(g) → GeH₂*; crystal: Si; face: (001)-2×1 with rebonded SB steps; at the two atoms of the upper terrace's last dimer (bare Si and bare Si))", "what_changes": "the cover of the other sites", "about": "These values are gathered from the members' own records, and the series may have further members that aren't given here. A pair of members is compared in the methods that have both. The methods disagree on it if two put it in opposite orders, each by more than any stated margin, and it's otherwise too close to tell if one is within that margin. Signs are counted likewise. A percentage is null where the mean size is within the margin. Agreement between methods doesn't show that they're right.", "quantities": [{"quantity": "the largest rise on the whole way from the reactants to the products, any desorption included, in eV", "methods_and_checks": [{"for": ["H"], "about": "Plane-wave PAW DFT on slabs in the DFT code, with no zero-point terms. A learned potential proposed the structures, r²SCAN+rVV10 converged them, and any other method is a single point on those. This sort of step missed our check against measurements. Against the measured activation energy of acetylene's sticking on Si(001), with zero-point terms added and the lowest of our mechanisms, r²SCAN+rVV10 was 0.50 eV too low (311% of its size). On the same structures the error was 0.48 eV (302%) in HSE06-D3(BJ), 0.41 eV (255%) in rev-vdW-DF2, 0.01 eV (6%) in RPBE. An apparent activation energy of sticking is only a rough measure of the saddle's energy from the gas. RPBE has no dispersion term, so can put a state that dispersion binds, as it does a large adsorbed molecule, far too high. The methods' agreement is therefore also counted without it. A value “on a cluster” is a hybrid's on the slab, corrected to the named method on a cluster that is cut from it, and so isn't independent of that hybrid's."}, {"for": ["none"], "about": "Plane-wave PAW DFT on slabs in the DFT code, with no zero-point terms. A learned potential proposed the structures, r²SCAN+rVV10 converged them, and any other method is a single point on those. This sort of step missed our check against measurements. Against the measured activation energy of acetylene's sticking on Si(001), with zero-point terms added and the lowest of our mechanisms, r²SCAN+rVV10 was 0.50 eV too low (311% of its size). On the same structures the error was 0.48 eV (302%) in HSE06-D3(BJ), 0.41 eV (255%) in rev-vdW-DF2, 0.01 eV (6%) in RPBE. An apparent activation energy of sticking is only a rough measure of the saddle's energy from the gas. RPBE has no dispersion term, so can put a state that dispersion binds, as it does a large adsorbed molecule, far too high. The methods' agreement is therefore also counted without it."}], "members": [{"member": "H", "note": "No saddle was found.", "r²SCAN+rVV10": 0.0}, {"member": "none", "note": "No saddle was found. Its own record lists a doubt.", "r²SCAN+rVV10": 0.0}]}, {"quantity": "the reaction energy, in eV", "methods_and_checks": [{"for": ["H"], "about": "Plane-wave PAW DFT on slabs in the DFT code, with no zero-point terms. A learned potential proposed the structures, r²SCAN+rVV10 converged them, and any other method is a single point on those. This sort of step missed our check against measurements. Against the measured activation energy of acetylene's sticking on Si(001), with zero-point terms added and the lowest of our mechanisms, r²SCAN+rVV10 was 0.50 eV too low (311% of its size). On the same structures the error was 0.48 eV (302%) in HSE06-D3(BJ), 0.41 eV (255%) in rev-vdW-DF2, 0.01 eV (6%) in RPBE. An apparent activation energy of sticking is only a rough measure of the saddle's energy from the gas. RPBE has no dispersion term, so can put a state that dispersion binds, as it does a large adsorbed molecule, far too high. The methods' agreement is therefore also counted without it. A value “on a cluster” is a hybrid's on the slab, corrected to the named method on a cluster that is cut from it, and so isn't independent of that hybrid's."}, {"for": ["none"], "about": "Plane-wave PAW DFT on slabs in the DFT code, with no zero-point terms. A learned potential proposed the structures, r²SCAN+rVV10 converged them, and any other method is a single point on those. This sort of step missed our check against measurements. Against the measured activation energy of acetylene's sticking on Si(001), with zero-point terms added and the lowest of our mechanisms, r²SCAN+rVV10 was 0.50 eV too low (311% of its size). On the same structures the error was 0.48 eV (302%) in HSE06-D3(BJ), 0.41 eV (255%) in rev-vdW-DF2, 0.01 eV (6%) in RPBE. An apparent activation energy of sticking is only a rough measure of the saddle's energy from the gas. RPBE has no dispersion term, so can put a state that dispersion binds, as it does a large adsorbed molecule, far too high. The methods' agreement is therefore also counted without it."}], "members": [{"member": "H", "r²SCAN+rVV10": -3.22, "CCSD(T) on a cluster": -2.92, "HSE06-D3(BJ)": -3.16, "rev-vdW-DF2": -2.8, "RPBE": -2.51, "ωB97M-V on a cluster": -2.94}, {"member": "none", "note": "Its own record lists a doubt.", "r²SCAN+rVV10": -3.11, "HSE06-D3(BJ)": -3.08, "rev-vdW-DF2": -2.67, "RPBE": -2.37}], "agreement": {"margin": 0.03, "all methods but CCSD(T) on a cluster and RPBE and ωB97M-V on a cluster": {"on_each_member's_sign": {"agree": 2, "disagree": 0}, "on_each_pair's_order": {"agree": 1, "disagree": 0}}, "all methods": {"on_each_member's_sign": {"agree": 2, "disagree": 0}, "on_each_pair's_order": {"agree": 1, "disagree": 0}}, "HSE06-D3(BJ) against r²SCAN+rVV10": {"on_each_member's_sign": {"agree": 2, "disagree": 0}, "on_each_pair's_order": {"agree": 1, "disagree": 0}, "mean_difference": 0.045, "mean_absolute_difference_as_percent_of_the_mean_size": 1.4, "mean_absolute_difference_in_changes_between_members_as_percent_of_their_mean_size": 27.3}, "rev-vdW-DF2 against r²SCAN+rVV10": {"on_each_member's_sign": {"agree": 2, "disagree": 0}, "on_each_pair's_order": {"agree": 1, "disagree": 0}, "mean_difference": 0.43, "mean_absolute_difference_as_percent_of_the_mean_size": 13.6, "mean_absolute_difference_in_changes_between_members_as_percent_of_their_mean_size": 18.2}, "RPBE against r²SCAN+rVV10": {"on_each_member's_sign": {"agree": 2, "disagree": 0}, "on_each_pair's_order": {"agree": 1, "disagree": 0}, "mean_difference": 0.725, "mean_absolute_difference_as_percent_of_the_mean_size": 22.9, "mean_absolute_difference_in_changes_between_members_as_percent_of_their_mean_size": 27.3}}}]}